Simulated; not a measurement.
{"material": "amorphous SiO₂/largely crystalline HfO₂ with an oxide layer of 75% La and 25% Dy", "family": "dipole layers between amorphous silica and largely crystalline hafnia", "design": {"dopant": "La", "codopant": "Dy", "share": 25}, "added_cations_1e14_per_cm2": {"Dy": 1.81, "La": 5.44}, "method": "Learned potentials made this structure. NEP89 quenched the two films, and PET-MAD relaxed them, and then, with every mass set to 25 u, melted the middle of the stack at 5000 K, held it at 3200 K for 4.5 ps, cooled it to 1400 K in 9 ps and then to 100 K, and relaxed it. r²SCAN in our DFT code at 500 eV (PAW, Γ point, dipole correction) then relaxed it for up to 12 steps, towards 0.12 eV/Å. Atoms tagged 0 stayed where the potentials put them, and those tagged 2 moved as one body. The undoped stacks' and crystalline oxides' values were calculated beforehand in our DFT code, with the same PAW files. A threshold shift is the vacuum step of a blank, which is the same stack with a layer of HfO₂, less this stack's. The learned potential is poor for open 4f shells, so it melted Y in place of Dy, and only the DFT relaxation tells the two apart. There Dy is trivalent, with its 4f electrons held in the core, so their levels are left out of the gap.", "check_against_measurements": "This method missed its check: for six elements, differences between mean shifts were 0.32 V off, where 0.25 was allowed and predicting no change gives 0.44. That supports a large change's direction, and not its size. The other quantities are unchecked. Measured with Dy alone, in other stacks: about −0.25 V from a 1 nm cap, of which an unknown share reached the interface (Van Elshocht et al., Journal of Vacuum Science and Technology B 27, 209, 2009).", "limits": "There is no silicon channel, gate metal or fixed charge, and the layer was put at the interface by hand. The potentials have no explicit long-range electrostatics. PET-MAD's energies favour large dipoles more than r²SCAN's do, so it probably exaggerates differences between layers. The slab's free faces can set its gap. The melt's height is fixed by an assumed volume for each oxide, which the added thickness mostly repeats.", "note": "This is one small glass. Its step scatters from glass to glass by 0.6 to 1.2 V, depending on the layer, so only the mean of many is a prediction. A state's shares are as our DFT code divides it among the atoms, and another division would give other shares.", "caution": "Some of these results are doubtful; see the notes after them.", "zero_of_the_shifts": "The blank only adds HfO₂ to HfO₂, which should shift nothing, yet its vacuum step lies 0.26 ± 0.05 V from that of the stack with no layer, for an unknown cause. So the zero of these shifts is unsure by about that much, and those from the blank were mostly more negative than the measured ones.", "threshold_shift_of_all_cells_V": {"mean": -0.62, "standard_error": 0.06, "cells": 127, "mean_from_the_stack_with_no_layer": -0.359}, "r2SCAN": {"vacuum_step_hafnia_less_silica_eV": -0.757, "slab_gap_eV": 4.308, "highest_filled_state_shares": {"Si": 0.01, "O": 0.94, "Hf": 0.01, "La": 0.02, "Dy": 0.01}, "lowest_empty_state_shares": {"Si": 0.0, "O": 0.4, "Hf": 0.6, "La": 0.0, "Dy": 0.0}, "threshold_shift_V": -0.484, "largest_force_left_eV_per_angstrom": 0.2, "dopants": {"Dy": {"effective_coordination_number": 4.71, "oxygen_bond_angstrom": 2.232, "share_of_its_oxygens_on_Si": 0.3, "share_of_its_oxygens_on_Hf": 0.7}, "La": {"effective_coordination_number": 5.11, "oxygen_bond_angstrom": 2.416, "share_of_its_oxygens_on_Si": 0.57, "share_of_its_oxygens_on_Hf": 0.38}}, "Si_O_Si_bridges": 41, "oxygens_on_one_Si": 14, "O_O_bonds": 0}, "structure_from_the_learned_potentials": {"cell_angstrom": [10.5, 10.5, 29.0], "elements": "Si Si O O O O Si Si O Si Si Si O O Si O O O O O Si Si Si O Si Si O O Si Si O Si O O O O O Si Si O O O O O O O O O O O Si O Si O O O Si O O O Si O O O O O O O O Si Si O O O O O Hf Hf Hf O O O Hf O O O O O Hf O Hf O Hf O O O O Hf O O Hf O Hf Hf Hf O O Hf Hf O Hf O O O O O Hf O O O O O Hf Hf Hf O Hf O Hf O O O O O O Hf O O O O O Hf O Hf O La O O La O La La O Dy La O O O O Dy O O O La", "tags": "11101110100010000010101010011111000100001110011001001010010111100110010111211111121212222121212112221222111211222212111221212112221111222222112111111111111111111111", "positions_angstrom": [[2.755, 8.762, 12.517], [8.18, 1.031, 9.046], [1.955, 5.728, 9.45], [2.651, 1.291, 7.063], [4.997, 6.225, 15.043], [0.333, 2.32, 11.024], [3.85, 7.398, 14.902], [8.625, 1.405, 5.954], [9.528, 3.054, 13.34], [2.862, 2.906, 6.994], [1.826, 6.92, 8.346], [10.411, 3.842, 5.904], [5.724, 6.922, 11.646], [6.499, 3.457, 7.227], [7.624, 4.631, 7.271], [4.256, 3.054, 6.072], [7.015, 5.874, 6.447], [8.949, 10.359, 5.531], [6.779, 9.391, 12.366], [7.37, 8.236, 5.405], [0.184, 0.706, 10.868], [3.783, 0.12, 7.1], [3.088, 4.572, 9.695], [3.461, 9.398, 6.069], [7.011, 7.949, 11.664], [7.291, 8.768, 8.612], [8.755, 1.414, 7.597], [9.087, 0.878, 15.009], [10.355, 3.49, 12.03], [7.864, 4.058, 10.225], [9.376, 0.4, 9.922], [5.261, 5.408, 11.379], [2.096, 7.242, 5.2], [6.136, 8.044, 7.721], [7.091, 1.838, 5.467], [2.818, 10.175, 13.32], [9.135, 4.276, 6.816], [0.604, 6.722, 5.688], [6.324, 7.329, 6.258], [3.176, 3.6, 8.452], [8.862, 4.18, 18.106], [3.602, 7.627, 13.289], [7.73, 2.4, 9.909], [7.843, 4.937, 8.835], [9.776, 2.42, 5.322], [7.481, 8.082, 10.072], [1.602, 8.363, 9.039], [1.421, 3.504, 6.487], [3.222, 7.095, 7.523], [9.264, 4.362, 11.073], [3.409, 7.758, 6.045], [8.639, 8.682, 7.652], [8.231, 0.778, 16.358], [4.869, 7.239, 5.536], [3.312, 8.944, 10.982], [10.0, 7.893, 5.422], [8.78, 8.806, 6.004], [1.538, 0.183, 10.138], [7.026, 10.352, 8.859], [6.604, 4.439, 11.197], [2.867, 3.807, 12.481], [1.192, 4.392, 12.512], [2.834, 3.509, 10.878], [5.224, 0.85, 6.876], [3.758, 9.966, 8.562], [3.107, 2.706, 13.577], [4.489, 5.339, 9.949], [0.204, 5.249, 5.067], [0.657, 6.54, 7.305], [2.58, 9.522, 9.66], [5.748, 2.313, 6.355], [10.203, 0.184, 12.307], [8.814, 7.721, 18.047], [6.407, 0.77, 18.474], [7.962, 2.48, 23.928], [9.032, 2.384, 19.942], [7.58, 5.97, 18.377], [4.86, 4.203, 19.761], [4.937, 7.734, 19.749], [0.955, 7.523, 18.353], [3.664, 4.556, 17.956], [2.712, 5.985, 23.921], [10.044, 7.712, 19.816], [10.404, 2.483, 23.87], [3.824, 2.232, 16.543], [7.964, 5.979, 23.923], [2.705, 9.484, 23.925], [10.357, 7.736, 21.914], [9.108, 7.732, 23.5], [6.261, 4.146, 18.261], [6.522, 9.48, 22.4], [0.973, 2.526, 20.285], [9.109, 0.729, 23.502], [1.015, 5.952, 20.315], [7.635, 4.227, 22.111], [6.297, 7.777, 18.24], [1.027, 9.42, 20.158], [3.856, 0.731, 23.501], [5.108, 0.73, 21.916], [7.637, 0.728, 22.114], [2.259, 2.633, 17.712], [5.108, 7.729, 21.914], [3.856, 7.733, 23.498], [3.858, 4.232, 23.502], [10.389, 0.8, 19.748], [7.381, 9.884, 16.421], [3.756, 5.918, 20.192], [1.272, 5.985, 22.394], [7.519, 9.439, 18.542], [6.261, 5.992, 20.118], [6.522, 5.979, 22.399], [7.636, 7.731, 22.112], [5.108, 4.23, 21.917], [10.359, 0.731, 21.915], [1.202, 8.321, 12.593], [10.405, 5.984, 23.868], [2.382, 5.96, 18.754], [6.273, 2.587, 20.296], [1.106, 4.372, 18.271], [2.386, 7.735, 22.106], [2.387, 0.734, 22.109], [3.835, 9.771, 19.446], [6.521, 2.477, 22.401], [7.573, 2.54, 18.594], [1.269, 9.484, 22.395], [9.024, 9.548, 19.898], [4.963, 0.836, 19.856], [10.4, 9.484, 23.87], [1.272, 2.483, 22.397], [2.711, 2.484, 23.926], [8.982, 0.714, 17.875], [0.928, 2.537, 16.257], [6.261, 9.402, 20.265], [6.195, 1.618, 14.03], [5.147, 9.48, 23.868], [9.109, 4.228, 23.498], [5.153, 2.48, 23.874], [5.154, 5.984, 23.874], [7.957, 9.48, 23.933], [2.387, 4.233, 22.111], [3.466, 7.638, 18.324], [10.212, 4.197, 19.766], [10.358, 4.229, 21.912], [2.147, 9.306, 18.348], [2.473, 6.894, 15.595], [7.826, 0.971, 12.816], [1.515, 9.379, 16.469], [7.268, 5.815, 16.385], [0.637, 10.266, 14.43], [7.589, 2.306, 16.492], [4.307, 0.749, 14.737], [5.244, 4.199, 16.048], [3.793, 2.42, 19.491], [0.408, 7.306, 16.208], [10.228, 6.668, 13.008], [9.787, 8.354, 14.724], [8.046, 7.165, 12.65], [9.008, 5.956, 19.932], [1.491, 0.812, 18.426], [9.693, 3.542, 15.617], [10.173, 5.558, 15.092], [4.701, 8.738, 15.366], [4.18, 4.872, 12.508], [6.97, 7.733, 15.153]]}, "structure_after_r2SCAN": {"cell_angstrom": [10.5, 10.5, 29.0], "elements": "Si Si O O O O Si Si O Si Si Si O O Si O O O O O Si Si Si O Si Si O O Si Si O Si O O O O O Si Si O O O O O O O O O O O Si O Si O O O Si O O O Si O O O O O O O O Si Si O O O O O Hf Hf Hf O O O Hf O O O O O Hf O Hf O Hf O O O O Hf O O Hf O Hf Hf Hf O O Hf Hf O Hf O O O O O Hf O O O O O Hf Hf Hf O Hf O Hf O O O O O O Hf O O O O O Hf O Hf O La O O La O La La O Dy La O O O O Dy O O O La", "tags": "11101110100010000010101010011111000100001110011001001010010111100110010111211111121212222121212112221222111211222212111221212112221111222222112111111111111111111111", "positions_angstrom": [[2.751, 8.535, 12.348], [8.204, 1.01, 9.039], [1.977, 5.733, 9.453], [2.651, 1.291, 7.063], [5.17, 6.035, 14.81], [0.347, 2.328, 10.829], [3.952, 7.134, 14.819], [8.625, 1.405, 5.954], [9.582, 3.047, 13.17], [2.862, 2.906, 6.994], [1.826, 6.92, 8.346], [10.411, 3.842, 5.904], [5.669, 6.916, 11.669], [6.499, 3.457, 7.227], [7.624, 4.631, 7.271], [4.256, 3.054, 6.072], [7.015, 5.874, 6.447], [8.949, 10.359, 5.531], [6.665, 9.417, 12.357], [7.37, 8.236, 5.405], [0.252, 0.698, 10.754], [3.783, 0.12, 7.1], [3.12, 4.58, 9.679], [3.461, 9.398, 6.069], [6.933, 7.978, 11.651], [7.291, 8.768, 8.612], [8.755, 1.414, 7.597], [9.198, 0.816, 14.595], [10.429, 3.481, 11.883], [7.908, 4.063, 10.211], [9.438, 0.342, 9.823], [5.287, 5.377, 11.371], [2.096, 7.242, 5.2], [6.136, 8.044, 7.721], [7.091, 1.838, 5.467], [2.929, 9.95, 13.112], [9.135, 4.276, 6.816], [0.604, 6.722, 5.688], [6.324, 7.329, 6.258], [3.176, 3.6, 8.452], [9.255, 4.093, 17.646], [3.288, 7.322, 13.301], [7.793, 2.387, 9.926], [7.843, 4.937, 8.835], [9.776, 2.42, 5.322], [7.441, 8.092, 10.075], [1.577, 8.37, 9.001], [1.421, 3.504, 6.487], [3.222, 7.095, 7.523], [9.338, 4.406, 10.974], [3.409, 7.758, 6.045], [8.639, 8.682, 7.652], [8.412, 0.751, 15.969], [4.869, 7.239, 5.536], [3.442, 8.738, 10.855], [10.0, 7.893, 5.422], [8.78, 8.806, 6.004], [1.646, 0.162, 10.133], [7.026, 10.352, 8.859], [6.665, 4.456, 11.193], [2.916, 3.695, 12.4], [1.274, 4.323, 12.4], [2.905, 3.454, 10.8], [5.224, 0.85, 6.876], [3.758, 9.966, 8.562], [3.132, 2.485, 13.373], [4.526, 5.334, 9.935], [0.204, 5.249, 5.067], [0.657, 6.54, 7.305], [2.625, 9.455, 9.646], [5.748, 2.313, 6.355], [10.254, 0.221, 12.185], [9.234, 7.628, 17.54], [6.816, 0.708, 18.063], [8.387, 2.412, 23.419], [9.461, 2.308, 19.486], [7.954, 5.859, 17.915], [5.2, 4.124, 19.251], [5.341, 7.644, 19.247], [1.369, 7.522, 17.952], [4.038, 4.342, 17.414], [3.137, 5.917, 23.413], [10.46, 7.625, 19.359], [10.828, 2.415, 23.362], [4.155, 1.958, 16.139], [8.389, 5.911, 23.414], [3.13, 9.416, 23.417], [10.782, 7.668, 21.405], [9.533, 7.664, 22.992], [6.647, 4.079, 17.818], [6.946, 9.412, 21.892], [1.415, 2.484, 19.735], [9.534, 0.661, 22.994], [1.46, 5.844, 19.761], [8.06, 4.159, 21.602], [6.711, 7.681, 17.704], [1.442, 9.379, 19.714], [4.28, 0.664, 22.992], [5.533, 0.662, 21.407], [8.062, 0.66, 21.606], [2.595, 2.536, 17.24], [5.533, 7.662, 21.405], [4.281, 7.665, 22.989], [4.283, 4.164, 22.994], [10.789, 0.723, 19.264], [7.55, 9.865, 16.009], [4.157, 5.851, 19.535], [1.697, 5.917, 21.886], [7.912, 9.366, 18.092], [6.674, 5.938, 19.645], [6.947, 5.911, 21.891], [8.061, 7.664, 21.604], [5.533, 4.163, 21.409], [10.784, 0.664, 21.406], [1.188, 8.27, 12.109], [10.83, 5.916, 23.359], [2.821, 5.9, 17.978], [6.653, 2.525, 19.828], [1.437, 4.326, 17.653], [2.811, 7.668, 21.598], [2.812, 0.667, 21.6], [4.228, 9.695, 19.046], [6.946, 2.41, 21.892], [7.953, 2.482, 18.216], [1.694, 9.417, 21.887], [9.451, 9.473, 19.397], [5.326, 0.772, 19.379], [10.825, 9.417, 23.361], [1.697, 2.416, 21.889], [3.136, 2.416, 23.418], [9.309, 0.622, 17.381], [1.208, 2.324, 15.82], [6.693, 9.295, 19.766], [6.298, 1.89, 13.854], [5.572, 9.412, 23.36], [9.534, 4.161, 22.989], [5.578, 2.412, 23.366], [5.579, 5.916, 23.365], [8.382, 9.413, 23.425], [2.812, 4.166, 21.602], [3.916, 7.643, 17.832], [10.676, 4.161, 19.262], [10.783, 4.162, 21.404], [2.557, 9.231, 17.907], [2.765, 6.544, 15.799], [7.916, 1.028, 12.61], [1.869, 9.243, 16.029], [7.67, 5.639, 15.921], [0.828, 10.368, 14.252], [7.852, 2.297, 16.123], [4.532, 0.528, 14.362], [5.734, 3.852, 15.495], [4.164, 2.336, 19.039], [0.54, 7.295, 15.918], [10.242, 6.693, 12.724], [10.018, 8.366, 14.423], [7.992, 7.203, 12.606], [9.409, 5.882, 19.439], [1.87, 0.711, 17.951], [10.026, 3.594, 15.388], [10.513, 5.557, 14.751], [4.787, 8.536, 15.082], [4.246, 4.741, 12.48], [7.07, 7.629, 14.93]]}, "notes_on_the_results": {"known_limit": "Where our DFT code holds a lanthanide's 4f shell in the core, it uses pslibrary's PAW files with an added f projector. That projector was set by agreement with VASP, so a repeat in VASP isn't wholly independent. "}, "run_times": ["melt and quench of 2 cells with the learned potential PET-MAD, 64 runs (164 atoms): 2,838 to 6,521 s each on 4 vCPUs (AMD EPYC, Intel Xeon).", "r²SCAN relaxation in our DFT code, 127 runs (164 atoms): 148 to 838 s each on 16 vCPUs (AMD EPYC, Intel Xeon).", "HSE06 single point in our DFT code, 4 runs (164 atoms): 502 to 893 s each on 16 vCPUs (AMD EPYC, Intel Xeon)."]}